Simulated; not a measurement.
{"formula": "Zr2Ir2BiSb", "space_group": "Pm", "property": "Mössbauer parameters", "of": {"nucleus": "121Sb"}, "method": {"name": "r²SCAN", "program": "dft", "known_error": "In our tests its isomer shifts missed 16 measured ones by 0.5 mm/s on average, and its quadrupole couplings missed 83 measured ones of various elements, three of them Sb's, by 10% in the median."}, "notes": ["The parameters are for atoms at rest. Velocities are for the γ ray of 37.13 keV. The coupling is eQVzz, for the ground level's tabulated quadrupole moment Q of −543 mb (Stone, IAEA, INDC(NDS)-0833, 2021). A site's number counts its element's sites in the structure's order.", "The isomer shift is against InSb, from the density at the nucleus by a straight line that is fitted to the measured shifts of 16 sites. In our tests that line put InSb itself at +0.47 mm/s, and not at zero. How well it ranks similar crystals hasn't been tested.", "Spin–orbit coupling is left out, which can move the gradients at and beside Ir, Bi and Sb. In our tests it moved some heavy elements' by next to nothing, and Bi's in Bi₂Se₃ by over half.", "Where the asymmetry is near 1, the signs and Vzz's axis say little.", "The remaining notes are on the crystal's structure and ground state.", "With spin–orbit coupling a gap in r²SCAN is usually too narrow, so it needn't be nearer the real one than the gap without."], "caution": "Some of these results are doubtful; see the notes after them.", "structure": {"cell": {"a": 11.061, "b": 4.513, "c": 11.07, "beta": 109.48}, "sites": [["Zr", "1a", 0, 0, 0], ["Zr", "1a", 0.2472, 0, 0.7512], ["Zr", "1a", 0.497, 0, 0.5024], ["Zr", "1a", 0.7495, 0, 0.2562], ["Zr", "1b", 0.1233, 0.5, 0.3802], ["Zr", "1b", 0.3745, 0.5, 0.1274], ["Zr", "1b", 0.6215, 0.5, 0.8755], ["Zr", "1b", 0.8744, 0.5, 0.6274], ["Ir", "1a", 0.0022, 0, 0.7517], ["Ir", "1a", 0.2463, 0, 0.5057], ["Ir", "1a", 0.5036, 0, 0.2573], ["Ir", "1a", 0.7481, 0, 0.0019], ["Ir", "1b", 0.1249, 0.5, 0.1222], ["Ir", "1b", 0.3694, 0.5, 0.8732], ["Ir", "1b", 0.6179, 0.5, 0.623], ["Ir", "1b", 0.8745, 0.5, 0.3838], ["Bi", "1a", 0.2486, 0, 0.2531], ["Bi", "1a", 0.4981, 0, 0.0027], ["Bi", "1a", 0.7482, 0, 0.7512], ["Bi", "1b", 0.8744, 0.5, 0.1286], ["Sb", "1a", 0.9984, 0, 0.5034], ["Sb", "1b", 0.1238, 0.5, 0.8761], ["Sb", "1b", 0.3721, 0.5, 0.627], ["Sb", "1b", 0.6237, 0.5, 0.3787]], "relaxed_in": "r²SCAN", "starting_structure": "a calculated one from the Open Quantum Materials Database"}, "values": {"sites": {"Sb1": {"isomer_shift_mm_per_s": 2.63, "quadrupole_coupling_mm_per_s": 0.29, "Vzz_1e21_V_per_m2": 0.65, "asymmetry": 0.99}, "Sb2": {"isomer_shift_mm_per_s": 2.64, "quadrupole_coupling_mm_per_s": 0.54, "Vzz_1e21_V_per_m2": -1.23, "asymmetry": 0.05, "Vzz_axis": "at 55° to its shortest bond (to Ir)"}, "Sb3": {"isomer_shift_mm_per_s": 2.6, "quadrupole_coupling_mm_per_s": -0.35, "Vzz_1e21_V_per_m2": 0.8, "asymmetry": 0.61, "Vzz_axis": "along b"}, "Sb4": {"isomer_shift_mm_per_s": 2.63, "quadrupole_coupling_mm_per_s": -0.54, "Vzz_1e21_V_per_m2": 1.22, "asymmetry": 0.76, "Vzz_axis": "towards a neighbouring Ir"}}, "mean_isomer_shift_mm_per_s": 2.63}, "ground_state": {"method": "r²SCAN", "program": "dft", "energy_above_hull_meV_per_atom": 1, "magnetic_order": "none"}, "notes_on_the_results": {"notes": ["At Sb1 the asymmetry is so near 1 that the quadrupole coupling and Vzz have no sign.", "By Löwdin's projections, Sb2's valence shell holds 1.54 s and 3.62 p electrons, of which the p orbital along the axis of Vzz holds 1.21 electrons, and the two across it 1.21 each on average; Sb3's valence shell holds 1.54 s and 3.63 p electrons, of which the p orbital along the axis of Vzz holds 1.21 electrons, and the two across it 1.21 each on average; Sb4's valence shell holds 1.54 s and 3.63 p electrons, of which the p orbital along the axis of Vzz holds 1.21 electrons, and the two across it 1.21 each on average. These counts move charge from anions to cations, so they compare only between sites with like neighbours, and to about 0.03 electron. In our tests an imbalance of under 0.2 electron followed the gradient poorly. In a few test crystals an s electron was worth about −19 mm/s of shift, and a p electron +1.", "The remaining notes are on the crystal's structure and ground state.", "The ground state's band edges weren't searched for again with spin–orbit coupling, so its gap with that may be too wide.", "Spin–orbit coupling narrows the gap in r²SCAN little, if at all. In our tests on such compounds of Pb, Bi or Po, that gap was typically 20 to 30% narrower than HSE06's, which may itself be too wide."]}, "run_times": {"this_property": ["r²SCAN single point with electric field gradients (24 atoms, 72 k-points): 29 s on 16 vCPUs (AMD EPYC).", "r²SCAN single point (24 atoms, 72 k-points): 40 s on 16 vCPUs (AMD EPYC).", "Together these used 18 vCPU-minutes."]}}